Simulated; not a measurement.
{"formula": "SrWON2", "space_group": "P1", "property": "point defect", "of": {"defect": "W vacancy", "site": ["W", "1a", 0.6352, 0.6164, 0.1075]}, "method": {"name": "r²SCAN supercell at one k-point, searched from several starting structures in PBEsol, corrected for its size, and set against HSE06's band edges", "program": "VASP 6.6.1, with our DFT code for the band edges and the permittivity, and pydefect 0.10.1 for the correction"}, "caution": "Some of these results are doubtful; see the notes after them.", "structure": {"cell": {"a": 5.613, "b": 5.664, "c": 9.802, "alpha": 74.53, "beta": 73.71, "gamma": 60.72}, "sites": [["Sr", "1a", 0, 0, 0], ["Sr", "1a", 0.2345, 0.2729, 0.2445], ["Sr", "1a", 0.4874, 0.5349, 0.4836], ["Sr", "1a", 0.7432, 0.7678, 0.7451], ["W", "1a", 0.1028, 0.1576, 0.6115], ["W", "1a", 0.386, 0.3946, 0.8575], ["W", "1a", 0.6352, 0.6164, 0.1075], ["W", "1a", 0.8409, 0.9211, 0.3731], ["O", "1a", 0.2469, 0.7507, 0.2658], ["O", "1a", 0.2693, 0.1867, 0.7797], ["O", "1a", 0.4949, 0.0039, 0.036], ["O", "1a", 0.773, 0.7159, 0.2675], ["N", "1a", 0.0091, 0.5044, 0.5214], ["N", "1a", 0.2609, 0.7146, 0.7431], ["N", "1a", 0.4762, 0.5272, 0.0013], ["N", "1a", 0.5114, 1.0057, 0.5053], ["N", "1a", 0.7396, 0.2472, 0.2466], ["N", "1a", 0.7596, 0.2258, 0.7665], ["N", "1a", 0.9836, 0.507, 1.0007], ["N", "1a", 0.9972, 0.029, 0.4967]], "relaxed_in": "r²SCAN", "starting_structure": "a calculated one from the Open Quantum Materials Database"}, "values": {"host_band_gap_eV": 1.41, "stable_charges": [2, -2], "further_charges_may_be_stable": true, "transition_levels": [{"charges": "+2/-2", "above_valence_band_eV": null, "below_conduction_band_eV": null}], "formation_energy_with_fermi_level_at_valence_band_top_eV": {"+2": null, "-1": 6.98, "-2": 8.06, "-3": 9.65, "-6": 14.02}, "formation_energy_with_fermi_level_in_mid_gap_eV": 4.0, "growth_for_these_energies": {"chemical_potentials_from_elements_at_0_K_eV": {"W": -0.61}, "in_equilibrium_with": ["solid W₂N₃ from the Materials Project", "solid Sr₃W₂N₆ (structure by analogy)", "solid Sr₂W₂O₃N₃ from our own calculations"]}}, "ground_state": {"method": "r²SCAN", "program": "our DFT code", "energy_above_hull_meV_per_atom": 0, "magnetic_order": "none"}, "notes_on_the_results": {"notes": ["Charges from +2 to −6 were calculated, in a supercell of 60 atoms whose images lie 9.7 Å apart. There, at one mean-value k-point, away from Γ, VASP relaxed 80 defect structures with PBEsol, and then, with r²SCAN, the best at each charge that the defect held. A relaxation stops, often at its first step in the second functional, once it is predicted to gain under 4 meV more in the first or 8 meV in the second, and that gain is counted. One that runs out of steps may have up to 50 meV left. The size correction (after Kumagai and Oba) uses a static permittivity of 26 to 74 by axis. Of three sites it is on the one that is lowest at a charge of −6, by 0.36 and 0.64 eV in PBEsol. Its other charges were started only there, and on another site its levels may differ. Of the four sites that W has, only three were calculated.", "Aligned by the mean electrostatic potential, HSE06's valence-band top lies 0.45 eV below r²SCAN's, and its conduction-band bottom 0.13 eV above r²SCAN's, whose gap is 0.82 eV with the supercell's settings. These values leave out spin–orbit coupling, which narrows the ground state's gap by 0.02 eV. Unless it is said below, a deep level stays put while those edges move, so its depth changes by that edge's shift.", "At a charge of −2, one N atom nearby moves 1.5 Å towards the site, and then has 1 N at 1.16 Å. At a charge of +2, one N atom nearby moves 2.2 Å, into the empty site, and then has 2 N at 1.16 to 1.19 Å.", "At a charge of −6 it or the atoms near it can rearrange, but the best such structure that was found misses being stable by 0.33 eV where it comes nearest: its 3 nearest N (at first 1.82 to 2.07 Å away) move about 0.2 Å outwards, and its 2 nearest O (at first 1.93 to 2.20 Å away) move about 0.25 Å outwards.", "By these energies the crystal can't form from N₂ and O₂ at 1000 K and 1 bar (−1.03 eV for N and −1.10 eV for O), so the growth that needs the least of those gases is taken, whether or not it is the best.", "At a charge of −4 at least one starting structure didn't settle, or rearranged the whole cell, and is left out. At a charge of −4 or above, the vacancy's holes can bond the anions around it in many ways. So further starting structures brought those anions together, or moved one towards the empty site. The most promising new structures, if any, were also relaxed in r²SCAN, and count where it finds them clearly lower. A still lower one isn't ruled out. That near the conduction-band bottom, and at so high a charge, (+2/−2) may not lie in the gap at all, given the error of the correction for the cell's size.", "The size correction reaches 2.0 eV, so the energy at a charge of −6 is less sure. Only the nearest neighbours are listed, so longer bonds may be left out.", "At one or more charges, the potentials at the distant atoms, on which the correction for the supercell's size is aligned, disagree among themselves. So that correction is unusually uncertain there, and the values that it's likeliest to spoil aren't given.", "The remaining notes are on the crystal's structure and ground state.", "At its size, the gap in r²SCAN is typically 20 to 40% too narrow, by our tests, and can be under half the real one."], "on_the_method": {"known_error": "This sort of defect wasn't checked systematically, but donors' levels deeper than 0.1 eV were 0.4 eV from measured ones on average, and anion vacancies' 0.6 eV; formation energies were 0.5 eV off for Schottky and Frenkel pairs, nearly all in halides, and a like calculation of neutral oxygen vacancies was 0.8 eV off."}}, "run_times": {"this_property": ["Our DFT code, r²SCAN single point (20 atoms, 32 k-points): 16 s on 4 vCPUs (AMD EPYC).", "Our DFT code, HSE06 single point with band energies (20 atoms, 75 k-points, bands at 1 k-point): 3.2 min on 32 vCPUs (AMD EPYC).", "Our DFT code, r²SCAN single point with band energies (20 atoms, 75 k-points, bands at 4 k-points): 12 s on 16 vCPUs (AMD EPYC).", "Our DFT code, r²SCAN DFPT Γ-point phonons, permittivity and Born charges with their ground state (20 atoms, 108 k-points, further k-points of its own for the field's response): 4.7 min on 16 vCPUs (AMD EPYC).", "pydefect, finite-size charge corrections, 78 runs: 2 to 4 s each on 4 vCPUs, summing to 3.1 min.", "Its runs, timed or not, include those on the perfect crystal, and any on an element, but not those behind its hull of competing phases."]}}